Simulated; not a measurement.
{"formula": "Sr2Ag3In6", "space_group": "P-62m", "property": "relaxed structure and formation energy", "method": {"name": "r²SCAN", "program": "dft", "known_error": "On alloys and other crystals with few anions or none in our tests, it missed measured formation enthalpies by 0.05 eV per atom and volumes by 1.5% on average. Its competing phases and elements may have used any of our builds. Put on one zero, their energies agreed within 0.13 meV per atom in nine of ten, but about one magnetic run in fifty ended in another state."}, "notes": ["A learned potential took the relaxation's first steps, and DFT finished it. No distortion of lower symmetry was looked for, except any that an order of spins or orbitals brings, so the crystal may be unstable against one.", "The hull is built from a list of measured and predicted phases of these elements, in the same method. Most of those were relaxed by a learned potential and then loosely by DFT, which in a few left the potential's cell as it was.", "In our tests the cohesive energies of 22 transition metals missed by 0.4 eV per atom on average, and a compound carries its elements' errors in proportion.", "The states at the Fermi level are averaged over about 0.1 eV.", "A label such as In1 counts that element's sites, in the structure's order.", "The formation energy is relative to fcc Sr (ferromagnetic in r²SCAN, unlike the real metal; the moments lower that metal by about 8 meV per Sr atom), fcc Ag and tetragonal In.", "Our list of phases has no other structure of this formula, so none was compared."], "values": {"formation_energy_eV_per_atom": -0.345, "energy_above_hull_meV_per_atom": 34, "cohesive_energy_eV_per_atom": 2.76, "band_gap_eV": 0.0, "states_at_fermi_level_per_eV_per_atom": 0.34, "unenhanced_sommerfeld_coefficient_mJ_per_K2_per_mol_of_atoms": 0.8, "density_g_per_cm3": 6.8, "volume_Å3_per_atom": 26.37, "magnetic_order": "none", "dimensions_of_bonding": 3, "is_polar": false, "nearest_neighbours_Å": {"Ag–In": 2.74, "Sr–Ag": 3.53}, "neighbours": {"Sr": "6 Ag at 3.53 Å and 9 In (3 at 3.56 and 6 at 3.76 Å)", "Ag": "5 In (2 at 2.74, 1 at 2.75 and 2 at 2.95 Å) and 4 Sr at 3.53 Å", "In1": "2 Ag at 2.74 Å, 6 In (2 at 2.95 and 4 at 3.23 Å) and 2 Sr at 3.56 Å", "In2": "3 Ag (1 at 2.75 and 2 at 2.95 Å), 4 In at 3.23 Å and 4 Sr at 3.76 Å"}, "lowest_mixture_of_other_formulas": [{"formula": "SrAgIn3", "space_group": "I4mm", "share_of_atoms": 0.833, "formation_energy_eV_per_atom": -0.415, "structure_is_by_analogy": true}, {"formula": "Ag7In", "space_group": "Fm-3m", "share_of_atoms": 0.121, "formation_energy_eV_per_atom": -0.032, "structure_is_from": "Alexandria"}, {"formula": "SrIn2", "space_group": "P6_3/mmc", "share_of_atoms": 0.045, "formation_energy_eV_per_atom": -0.621, "structure_is_from": "the Materials Project"}], "energy_above_that_mixture_meV_per_atom": 34}, "structure": {"cell": {"a": 8.548, "c": 4.584}, "sites": [["Sr", "2c", "1/3", "2/3", 0], ["Ag", "3g", 0.3751, 0, 0.5], ["In", "3f", 0.1996, 0, 0], ["In", "3g", 0.6966, 0, 0.5]], "relaxed_in": "r²SCAN", "before_relaxation": {"source": "a calculated one from the Alexandria database", "space_group": "P-62m", "cell": {"a": 8.621, "c": 4.627}, "sites": [["Sr", "2c", "1/3", "2/3", 0], ["Ag", "3g", 0.3781, 0, 0.5], ["In", "3f", 0.2013, 0, 0], ["In", "3g", 0.6998, 0, 0.5]]}}, "notes_on_the_results": {"notes": ["The relaxed crystal is itself among the listed phases, one from Alexandria.", "No moments survive from a start with parallel spins."]}, "run_times": {"relaxation_and_ground_state": ["The learned potential PET-MAD, first guess at the structure, which DFT may not use (11 atoms): 13 s on 4 vCPUs (AMD EPYC).", "r²SCAN single point, 4 runs (11 atoms): from 15 s (128 k-points, light settings) to 27 s (396 k-points) on 4 vCPUs (AMD EPYC), summing to 89 s.", "r²SCAN relaxation, 2 runs (11 atoms, 5 steps): 14 s (200 k-points) and 17 s (396 k-points) on 16 vCPUs (AMD EPYC).", "r²SCAN single point with band energies (11 atoms, 225 k-points, bands at 88 k-points): 16 s on 16 vCPUs (AMD EPYC).", "Together these used 19 vCPU-minutes."]}}